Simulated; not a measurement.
{"formula": "LaSi", "space_group": "Cmcm", "property": "electron–phonon coupling and superconductivity", "method": {"name": "An attempt at harmonic phonons and their coupling to the electrons by linear response in r²SCAN, without spin–orbit coupling, and then at the isotropic Eliashberg equations, with an assumed μ* of 0.13, the conventional value (arXiv:cond-mat/9604124), which we take at the phonons' root mean square energy", "program": "dft", "known_error": "In our tests on 39 superconductors it gave 0.3 to 5.5 times the measured transition temperature, and typically 1.3 times, on 20 its λ was typically 1.5 times the value inferred from experiment, and a few metals that hardly superconduct, or don't, got transitions of up to 12 K."}, "notes": ["The DFT code relaxed the crystal again in r²SCAN, where its volume is the same. Linear response gave its harmonic phonons and their coupling to the electrons, on a mesh that stands for a supercell 12 Å wide. The electrons' smearing of 0.4 eV, with which the phonons were calculated, can hide a weak charge-density wave. For the sums over the Fermi surface, the phonons and their coupling were interpolated onto a much denser mesh."], "caution": "Some of these results are doubtful; see the notes after them.", "structure": {"cell": {"a": 4.609, "b": 13.468, "c": 6.65}, "sites": [["La", "4c", 0, 0.0517, 0.25], ["La", "4c", 0, 0.7754, 0.25], ["Si", "8f", 0, 0.4089, 0.0639]], "relaxed_in": "r²SCAN", "starting_structure": "a calculated one from the Materials Project"}, "values": {"electron_phonon_coupling_lambda": null, "superconducting_temperature_K": null}, "ground_state": {"method": "r²SCAN", "program": "dft", "energy_above_hull_meV_per_atom": 0, "magnetic_order": "ferromagnetic", "kind_of_order_is_decided_in_this_method": false}, "notes_on_the_results": {"notes": ["No value is given. The ground state has moments, which a run in PBEsol didn't keep, and this calculation is of the crystal without them.", "The run's numbers follow all the same. They may be far off.", "Coupling: λ = 0.48, with 0.74 states per eV per atom at r²SCAN's Fermi level. The density of states is averaged over much less than 0.1 eV, and a mean over that range differs from it. The phonons that couple have a logarithmic mean of 16.4 meV and a root mean square of 21.0 meV, so λ⟨ω²⟩ = 213 meV². That product goes inversely as the mass of the atoms that move, so it weighs light atoms most, and compares the strength of scattering only between crystals of like masses. The highest phonon is 39.3 meV.", "Phonons under 13.8 meV give half of λ. By wavevector, the 45% of the zone that couples most strongly gives half. The three lowest of the 24 branches give 19%. By the atoms that move, La gives 0.28 and Si gives 0.20.", "Transition: the isotropic Eliashberg equations give 0.97 K with an assumed repulsion of μ* = 0.13 at the phonons' root mean square energy, 1.7 K with 0.10 and 0.47 K with 0.16. McMillan's formula gives 1.1 K, and Allen and Dynes's 1.2 K.", "The anisotropic equations, which let the gap vary over the Fermi surface as it can in a clean crystal, and follow the density of states away from the Fermi level, give 1.1 K. At a quarter of that temperature, the middle 90% of the states at the Fermi level have gaps of 0.13 to 0.19 meV, a spread of 33% of their mean.", "The coupling makes the electrons 1 + λ = 1.48 times as heavy, and with that their heat capacity over the temperature is γ = 5.18 mJ/(mol K²) per formula unit. The bands alone give a plasma energy of E = 3.0 eV and a Fermi speed of v = 0.35 × 10⁶ m/s, in the mean over directions. Without defects, the London penetration depth is then ħc√(1 + λ)/E = 79 nm. Mitrović's fit gives a superconducting gap of Δ = 0.147 meV for the isotropic transition, and so a coherence length of ħv/(πΔ(1 + λ)) = 334 nm.", "With an eighth of the points on the mesh for the Fermi surface, λ comes out 1% lower, and the transition within 0.1 K. The full mesh's density of states is within 3% of the converged one. The phonons' own mesh wasn't refined. At q = (0, 0, 0.5), q = (0, 1, 0), q = (0.5, 0.5, 0) and q = (0.5, 0.5, 0.5) in the reciprocal axes of the cell that is given, where a distortion would double the primitive cell, the phonons are merely interpolated, so an instability there could be missed.", "The remaining notes are on the crystal's structure and ground state.", "The magnetic order is undecided, since a rougher run with opposed spins, which are slight within the atomic spheres, ended near or below parallel spins and wasn't followed up. DFT often gives a metal weak moments that the real one lacks, so this one's may not be real."]}, "run_times": {"this_property": ["r²SCAN single point, 2 runs (8 atoms): 7 s (48 k-points) and 20 s (432 k-points) on 4 vCPUs (AMD EPYC).", "r²SCAN relaxation (8 atoms, 192 k-points, 4 steps): 8 s on 16 vCPUs (AMD EPYC).", "r²SCAN DFPT electron–phonon coupling with its ground state, Boltzmann resistivity and Eliashberg equations (8 atoms, 162 k-points, 6-point q-mesh, 3,072-point fine k- and q-mesh): 39 min on 60 vCPUs (Intel Xeon).", "Together these used 39 vCPU-hours."]}}